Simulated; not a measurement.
{"step": "BI2* → BI* + I*", "face": "Cu(111)", "about": "Part of a network of reactions for the thermal atomic layer deposition of Cu on itself. The slab was cut from the crystal at rev-vdW-DF2's lattice (a = 3.608 Å), and is 6.2 Å thick, with its lowest 50% of atoms held. In rev-vdW-DF2's tests of this slab with Cl, CO and an adatom, a finer k-mesh than the energies' moved an energy of adsorption by up to 0.02 eV (1.4%), a wider cell (where the site was the same) by 0.03 eV (2.2%), and more held layers by 0.04 eV (3.0%), where the percentages are of those energies' mean size.", "method": "Plane-wave PAW DFT in our DFT code. rev-vdW-DF2 made the structures and vibrations, from starts that learned potentials proposed, and r²SCAN+rVV10, optB88-vdW and RPBE are single points on those structures. optB88-vdW is close kin to rev-vdW-DF2, so their agreement shows little, and RPBE has no dispersion, so it binds large fragments too weakly. A star marks what is adsorbed. Each fragment is alone in its cell on a clean face, where a film that grows is crowded and rough. Energies are electronic, with no zero-point energy unless they say so. The slab is Cu64, with its lowest 32 atoms held, in a cell of 0.90 nm² by 22.5 Å, with a dipole correction. Its k-mesh is 2×2 shifted for structures and 4×4 shifted for energies, which are extrapolated from a Gaussian smearing of 0.2 eV. Each energy had a search for lower electronic states. rev-vdW-DF2's also tested for a magnet, and the other methods have spin only where it found one. Wavenumbers are with the slab held still, so by the reduced mass the stretch of a bond to one of its atoms is too low, by up to about half where that atom is much the lighter. Reactants and products are each at their lowest found, and apart, from runs that aren't among those timed here. Atoms count as bonded within 1.22 times the sum of their covalent radii plus 0.1 Å, and hollows of different stacking aren't told apart.", "search": "The learned potential PET-MAD began 18 scans and 40 guesses with the bonds half made, and refined the lowest, which it also tried at 24 other places. Another learned potential climbed from 32 copies of the lowest tops. DFT tried 3 of the lowest paths, and a lower one may exist. Moves between sites and conformers are taken to be faster than the step. One calculator jumped between all these structures, which is the likely cause of any warning on its trajectory's energy.", "known_errors": ["Against 15 barriers of small molecules on Ru, Rh, Ir and NiAl, derived from measurements (three are those of functionals that match molecular beams, one of them RPBE), the mean absolute error was 0.41 eV (46% of the mean size) in rev-vdW-DF2, 0.50 (55%) in r²SCAN+rVV10, 0.35 (39%) in optB88-vdW and 0.16 (18%) in RPBE. On average rev-vdW-DF2 put the 7 from the gas 0.56 eV (77%) too low, the 5 splittings on the surface 0.29 eV (31%) too low and the 3 recombinations 0.28 eV (22%) too high. In rev-vdW-DF2, 29 differences between them of over 0.2 eV (0.87 on average) were 58% off, and 86% had the right sign. So rev-vdW-DF2 missed our pass mark (0.2 eV and 25%, with differences under 50% off and 85% right in sign). RPBE met it. Trends between faces are barely tested. No measured case had a halogen, a precursor or a large ligand, or was on Mo or a silicide.", "A random 162 steps were searched again on PET-MAD alone, about three times as hard and from another seed. In rev-vdW-DF2 its top was over 0.1 eV lower (about 14% of a typical barrier) in 24, and that much higher in 11. Only 10 of the lower ones were converged saddles that lead to the products, and those were at most 0.5 eV lower.", "As a test of the program alone, VASP made r²SCAN+rVV10 single points on the same structures for 1099 steps of smaller fragments without spin. Its barriers differed from our DFT code's by a mean 0.004 eV (0.6% of their mean size), and by at most 0.03."], "outcome": "On the lowest proposed path DFT found no saddle, and its start relaxed straight to the products. The top is no stationary point: DFT relaxed it with its reacting coordinates held where PET-MAD's path was highest, and with springs on any other bond within the adsorbate that was about to part.", "top_above_the_reactants_eV": {"rev-vdW-DF2": 0.02, "r²SCAN+rVV10": 0.03, "optB88-vdW": 0.02, "RPBE": 0.01, "range": "0.02 eV, of values near zero (0.01 eV without RPBE)"}, "reaction_energy_eV": {"rev-vdW-DF2": -0.61, "r²SCAN+rVV10": -0.71, "optB88-vdW": -0.62, "RPBE": -0.72, "range": "0.11 eV, 17% of their mean size (0.10 eV without RPBE)", "signs": "agree"}, "rates": {"about": "By transition-state theory, at kT/h over the highest in free energy of the top and the two sides, with no tunnelling, diffusion or count of equivalent paths. Where two fragments meet, a constant is per site, and is to be multiplied by both coverages. The adsorbate's atoms vibrate harmonically on a rigid slab, with imaginary modes and those under 50 cm⁻¹ raised to that, which understates the entropy of what is loosely bound.", "°C": [200, 300, 400], "forward": {"rev-vdW-DF2_zero_point_change_to_the_top_eV": -0.01, "rev-vdW-DF2_prefactor_over_the_top_at_300_°C_per_s": "1.7e+12", "log10_rate_constant_per_s": {"rev-vdW-DF2": [12.1, 12.1, 12.1], "r²SCAN+rVV10": [12.0, 12.0, 12.1], "optB88-vdW": [12.1, 12.1, 12.1], "RPBE": [12.2, 12.2, 12.2], "range": [0.2, 0.2, 0.1], "range_without_RPBE": [0.1, 0.1, 0.0]}}, "backward": {"rev-vdW-DF2_zero_point_change_to_the_top_eV": -0.01, "rev-vdW-DF2_prefactor_over_the_top_at_300_°C_per_s": "1.9e+12", "log10_rate_constant_per_s": {"rev-vdW-DF2": [5.7, 6.8, 7.7], "r²SCAN+rVV10": [4.5, 5.9, 6.9], "optB88-vdW": [5.6, 6.8, 7.6], "RPBE": [4.6, 5.9, 6.9], "range": [1.2, 0.9, 0.8], "range_without_RPBE": [1.2, 0.9, 0.8]}}}, "in_rev-vdW-DF2": {"apart": {"BI2*": "I to 1 Cu (×2); B to 3 Cu", "BI*": "B to 3 Cu", "I*": "I to 3 Cu"}, "along_the_path": {"top": {"eV_against_the_top_on_the_structures_mesh": 0.0, "parting_B2–I3_Å": 2.39, "bonded": "I to 1 Cu; B to 3 Cu; I to 3 Cu"}, "after": {"eV_against_the_top_on_the_structures_mesh": -0.61, "parting_B2–I3_Å": 4.24, "bonded": "B to 3 Cu; I to 3 Cu"}}, "at_the_top": {"bonds_to_the_slab_Å": {"I1–Cu(s)": [3.03], "B2–Cu(s)": [2.02, 2.08, 2.16], "I3–Cu(s)": [2.82, 2.87, 3.01]}, "own_bonds_Å": {"I1–B2": 2.2, "B2–I3": 2.39}, "bader_charge_e": -0.25, "bader_charges_e": {"I1": -0.19, "B2": 0.1, "I3": -0.16}, "work_function_eV": {"clean": 5.02, "with_it": 4.68}, "d_band_centre_of_the_bonded_atoms_when_clean_eV": -2.44, "largest_move_of_a_slab_atom_Å": 0.1, "wavenumbers_cm-1": "4 18 26 59 72 113 273 358 578", "structure_Å": "I1 0.00 0.00 3.06; B2 -1.02 1.17 1.50; I3 -2.04 3.09 2.49; Cu(s) 0.43 0.41 0.09; Cu(s) -2.15 0.35 0.03; Cu(s) -0.77 2.60 0.01; Cu(s) -3.43 2.60 0.03; Cu(s) -2.11 4.82 0.03"}}, "run_times": ["a search for a fragment's poses with the learned potential PET-MAD (67 atoms): 445 s on 16 vCPUs (Intel Xeon).", "a search for a step's saddles with the learned potential PET-MAD (67 atoms): 1,268 s on 16 vCPUs (Intel Xeon).", "rev-vdW-DF2 search for a saddle and its ends in our DFT code, with the learned potential PET-MAD choosing the steps, 2 runs (67 atoms): 101 to 615 s each on 16 vCPUs (AMD EPYC).", "rev-vdW-DF2 relaxation of a slab in our DFT code (64 atoms): 33 s on 16 vCPUs (AMD EPYC).", "rev-vdW-DF2 single point on a slab in our DFT code, with a search for lower electronic states, 3 runs (64 to 67 atoms): 61 to 339 s each on 16 vCPUs (AMD EPYC, Intel Xeon).", "r²SCAN+rVV10 single point on a slab in our DFT code, with a search for lower electronic states, 2 runs (64 to 67 atoms): 156 to 268 s each on 16 vCPUs (AMD EPYC, Intel Xeon).", "optB88-vdW single point on a slab in our DFT code, with a search for lower electronic states, 2 runs (64 to 67 atoms): 51 to 74 s each on 16 vCPUs (AMD EPYC).", "RPBE single point on a slab in our DFT code, with a search for lower electronic states, 2 runs (64 to 67 atoms): 42 to 64 s each on 16 vCPUs (AMD EPYC, Intel Xeon).", "searches for saddles and their ends with a learned potential, and not DFT (67 atoms): 14 s on one shared H100.", "rev-vdW-DF2 force constants of an adsorbate by finite differences in our DFT code (67 atoms): 204 s on 16 vCPUs (AMD EPYC)."]}